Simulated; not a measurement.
{"material": "amorphous Si₆₄Al₂₉B₇ oxynitride with 59% N", "family": "silicate glasses and oxynitrides", "design": {"base": "Si", "second": "B", "second_percent": 7, "third": "Al", "third_percent": 29, "fourth": null, "fourth_percent": 0, "nitrogen": 59}, "nominal_atomic_percent": {"Al": 12.06, "B": 2.91, "N": 34.47, "O": 23.96, "Si": 26.61}, "method": "One cell of this glass, which learned potentials quenched from the melt and DFT then relaxed. One cell's values scatter about the glass's. Springs kept the hot anions from pairing. So fast a quench leaves more disorder than a real glass has, and the composition may really crystallise or unmix. VASP then calculated the cells in r²SCAN+rVV10 at one k-point, without spin. A cell counts as relaxed if no force is over 0.15 eV/Å. A learned potential proposes how the ions follow a strain or a field, and directions in which it slides are pinned. That can leave one cell's modulus a fifth too high. The moduli are Voigt's averages, an upper bound. Neighbours are counted within 1.32 times the cation's usual distance to its three nearest anions, and their means are over the cations. The mean bond length averages each kind of bond's median. The formation energy is from the elements' crystals and molecules, whose runs had their own cutoff and k-meshes, with no correction. The electrons' responses are plain r²SCAN's. The spectrum is of independent electrons on a finer mesh, with the empty bands raised by HSE06's shift. Tauc's line is fitted where α is 30,000 to 200,000 per cm, and no gap is given where it ends well below the cells' lowest transitions. The index is at 633 nm, from ε∞ in a finite field, with that spectrum's dispersion.", "check_against_measurements": {"summary": "Against measurements on dense films and bulk glasses of oxides and oxynitrides, this method's mean error, and its root-mean-square error in a change, were: density 1% low and 5% (45 cases); Young's modulus 18% low and 21% (29 cases); index 1% high and 3% (34 cases); dielectric constant κ 3% low and 37% (76 cases); Tauc gap 13% low and 23% (31 cases, and 1 with no value). Over amorphous materials of all sorts, they were 1% high and 2% for 50 bond lengths, and 1% high and 13% for 53 coordination numbers. No formation energy or thermal conductivity was compared.", "properties": {"density": {"bar": "met", "least_change_taken_as_resolved": "12%"}, "Young's modulus": {"bar": "missed, with an error in a change of 21% (23% among films), against a bar of 11% and 64% for predicting no change", "least_change_taken_as_resolved": "26%"}, "refractive index": {"bar": "missed, with an error in a change of 4.1% among films, against a bar of 3.5% and 19% for predicting no change", "least_change_taken_as_resolved": "7%"}, "dielectric constant κ": {"bar": "missed, with an error in a change of 37% (45% among films), against a bar of 15% and 90% for predicting no change", "least_change_taken_as_resolved": "57%"}, "Tauc gap": {"bar": "missed, with an error in a change of 23%, against a bar of 9% and 39% for predicting no change", "least_change_taken_as_resolved": "26%"}, "mean bond length": {"bar": "missed, with an error in a change of 2.7% among films, against a bar of 2% and 22% for predicting no change", "least_change_taken_as_resolved": "4%"}, "mean coordination number": {"bar": "missed, with an error in a change of 13% (15% among films), against a bar of 10% and 69% for predicting no change", "least_change_taken_as_resolved": "17%"}}}, "atoms_in_the_cell": {"Al": 12, "B": 3, "N": 35, "O": 24, "Si": 27}, "density_g_per_cm3": 2.981, "youngs_modulus_gpa": 203.642, "mean_coordination": 4.048, "mean_bond_length_angstrom": 1.736, "formation_energy_ev_per_atom": -1.823, "static_dielectric_constant": 8.136, "refractive_index": 1.875, "tauc_gap_ev": 4.951, "bulk_modulus_gpa": 138.975, "shear_modulus_gpa": 81.082, "electronic_dielectric_constant": 3.436, "hse06_gap_between_levels_at_gamma_ev": 4.491, "failures": [], "structure_from_the_learned_potential": {"cubic_cell_side_angstrom": 10.356, "positions_angstrom": {"Al": [[1.43, 3.72, 0.564], [4.727, 8.69, 7.238], [2.879, 4.533, 8.309], [6.062, 2.45, 3.319], [3.312, 1.323, 3.079], [4.961, 6.219, 4.063], [7.887, 7.756, 8.1], [5.703, 9.632, 9.704], [1.441, 7.305, 3.336], [9.688, 9.376, 4.398], [8.02, 0.428, 2.144], [10.064, 0.111, 9.682]], "B": [[1.042, 2.648, 2.686], [9.372, 4.113, 2.378], [1.748, 0.77, 0.828]], "N": [[6.743, 1.673, 1.865], [5.946, 4.858, 4.891], [1.325, 6.427, 1.693], [8.306, 4.924, 2.953], [2.365, 0.978, 6.265], [8.963, 7.172, 1.325], [1.97, 3.716, 2.319], [9.116, 4.572, 8.536], [6.403, 6.967, 2.68], [4.561, 4.568, 7.635], [0.643, 6.403, 9.52], [10.035, 2.085, 5.679], [0.002, 9.852, 6.044], [6.981, 8.423, 0.145], [1.565, 0.152, 9.962], [4.899, 9.312, 1.174], [6.967, 6.168, 7.899], [8.609, 5.138, 5.732], [3.149, 8.181, 3.097], [1.572, 8.747, 7.965], [7.533, 2.753, 4.402], [1.602, 5.306, 7.193], [0.674, 6.313, 4.764], [4.172, 0.251, 4.254], [9.863, 4.456, 0.922], [3.231, 5.468, 4.376], [9.972, 3.003, 3.035], [5.309, 7.957, 4.87], [9.36, 8.648, 9.175], [2.701, 8.138, 0.208], [9.102, 10.179, 0.861], [6.54, 9.0, 7.859], [2.938, 5.022, 10.199], [4.298, 2.816, 3.235], [9.511, 7.197, 7.109]], "O": [[4.036, 9.581, 8.74], [1.041, 1.912, 1.181], [7.761, 2.808, 10.031], [4.698, 2.534, 5.926], [7.1, 9.288, 2.811], [4.361, 5.197, 2.091], [2.688, 0.243, 1.746], [6.922, 3.613, 7.064], [8.539, 7.724, 4.571], [1.258, 3.665, 9.082], [5.177, 3.352, 0.292], [4.332, 7.131, 7.804], [10.036, 1.139, 8.305], [7.242, 9.633, 5.235], [5.242, 5.985, 9.966], [7.416, 5.221, 0.506], [7.932, 0.919, 6.921], [8.992, 0.56, 3.674], [1.586, 1.654, 3.7], [0.498, 8.754, 3.368], [1.853, 3.586, 5.329], [2.981, 8.808, 5.836], [5.959, 0.989, 9.658], [5.135, 0.156, 6.629]], "Si": [[6.363, 2.167, 0.292], [10.254, 6.206, 0.88], [6.196, 8.394, 1.636], [7.919, 4.888, 7.309], [5.333, 5.983, 8.312], [3.92, 8.915, 4.415], [5.467, 3.919, 6.338], [6.8, 10.178, 6.695], [7.685, 6.11, 1.873], [3.354, 8.938, 1.606], [1.651, 9.682, 6.484], [0.423, 4.945, 8.373], [8.485, 4.22, 10.12], [9.564, 0.882, 6.821], [6.919, 8.34, 4.239], [1.353, 2.082, 5.35], [3.364, 4.24, 3.117], [1.851, 5.251, 5.444], [4.068, 1.07, 5.763], [2.519, 9.274, 9.29], [0.188, 7.774, 8.309], [8.642, 8.625, 0.383], [7.588, 4.464, 4.52], [9.086, 2.134, 4.245], [4.552, 4.829, 0.494], [2.17, 6.542, 0.231], [9.516, 6.575, 5.519]]}}, "structure_relaxed_by_dft": {"cubic_cell_side_angstrom": 10.347, "positions_angstrom": {"Al": [[1.429, 3.717, 0.563], [4.717, 8.682, 7.206], [2.879, 4.527, 8.31], [6.048, 2.438, 3.32], [3.302, 1.317, 3.066], [4.958, 6.207, 4.053], [7.892, 7.754, 8.098], [5.692, 9.617, 9.681], [1.416, 7.312, 3.328], [9.66, 9.374, 4.409], [8.024, 0.438, 2.146], [10.059, 0.115, 9.671]], "B": [[1.037, 2.642, 2.678], [9.357, 4.107, 2.382], [1.74, 0.769, 0.815]], "N": [[6.736, 1.671, 1.864], [5.941, 4.854, 4.895], [1.315, 6.425, 1.694], [8.296, 4.922, 2.958], [2.368, 0.975, 6.254], [8.948, 7.165, 1.312], [1.964, 3.719, 2.319], [9.116, 4.567, 8.536], [6.398, 6.972, 2.684], [4.565, 4.561, 7.648], [0.642, 6.394, 9.513], [10.027, 2.092, 5.676], [10.342, 9.847, 6.053], [6.977, 8.431, 0.141], [1.571, 0.158, 9.936], [4.882, 9.296, 1.174], [6.971, 6.164, 7.908], [8.606, 5.125, 5.732], [3.127, 8.174, 3.101], [1.576, 8.725, 7.951], [7.517, 2.747, 4.404], [1.611, 5.303, 7.184], [0.676, 6.308, 4.756], [4.175, 0.25, 4.241], [9.855, 4.448, 0.919], [3.24, 5.462, 4.38], [9.956, 2.996, 3.027], [5.307, 7.954, 4.865], [9.359, 8.638, 9.168], [2.689, 8.135, 0.206], [9.105, 10.182, 0.862], [6.537, 8.99, 7.854], [2.934, 5.019, 10.203], [4.288, 2.806, 3.243], [9.501, 7.191, 7.1]], "O": [[4.034, 9.568, 8.717], [1.041, 1.916, 1.175], [7.753, 2.799, 10.022], [4.702, 2.53, 5.937], [7.103, 9.283, 2.803], [4.361, 5.2, 2.102], [2.683, 0.238, 1.736], [6.92, 3.609, 7.067], [8.535, 7.696, 4.557], [1.279, 3.658, 9.071], [5.173, 3.354, 0.291], [4.336, 7.127, 7.786], [10.011, 1.156, 8.306], [7.262, 9.6, 5.233], [5.231, 5.999, 9.968], [7.403, 5.205, 0.51], [7.918, 0.928, 6.895], [8.977, 0.562, 3.682], [1.584, 1.646, 3.696], [0.474, 8.759, 3.365], [1.85, 3.588, 5.305], [2.996, 8.808, 5.843], [5.935, 0.987, 9.648], [5.138, 0.144, 6.606]], "Si": [[6.352, 2.161, 0.294], [10.239, 6.203, 0.876], [6.187, 8.396, 1.629], [7.918, 4.884, 7.31], [5.334, 5.981, 8.311], [3.922, 8.906, 4.407], [5.464, 3.919, 6.344], [6.8, 10.159, 6.686], [7.674, 6.103, 1.874], [3.339, 8.931, 1.61], [1.649, 9.677, 6.481], [0.429, 4.936, 8.358], [8.481, 4.209, 10.114], [9.552, 0.892, 6.816], [6.915, 8.314, 4.223], [1.352, 2.082, 5.343], [3.359, 4.229, 3.125], [1.858, 5.251, 5.437], [4.072, 1.071, 5.749], [2.519, 9.264, 9.273], [0.19, 7.76, 8.301], [8.635, 8.63, 0.385], [7.579, 4.456, 4.527], [9.075, 2.135, 4.245], [4.548, 4.832, 0.501], [2.167, 6.538, 0.237], [9.51, 6.559, 5.512]]}}, "run_times": ["melt and quench on the learned potential PET-MAD-S 1.6 (with VASP's single points, to correct its pressure), 6 runs (96 to 101 atoms): 6,507 to 10,074 s each on 4 vCPUs (AMD EPYC).", "r²SCAN+rVV10 relaxation in VASP, 6 runs (96 to 101 atoms): 271 to 456 s each on 16 vCPUs (AMD EPYC, Intel Xeon).", "r²SCAN response to a field in VASP, 4 runs (96 to 101 atoms): 451 to 1,270 s each on 16 vCPUs (AMD EPYC, Intel Xeon).", "r²SCAN+rVV10 force constants in VASP, 4 runs (96 to 101 atoms): 659 to 1,013 s each on 16 vCPUs (AMD EPYC).", "r²SCAN+rVV10 elastic constants in VASP, 6 runs (96 to 101 atoms): 576 to 1,180 s each on 16 vCPUs (AMD EPYC, Intel Xeon).", "HSE06 levels in VASP, 4 runs (96 to 101 atoms): 107 to 253 s each on 16 vCPUs (AMD EPYC, Intel Xeon).", "r²SCAN optical spectrum in VASP, 4 runs (96 to 101 atoms): 440 to 899 s each on 16 vCPUs (AMD EPYC, Intel Xeon)."]}